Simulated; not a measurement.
{"formula": "TlBaSeBr", "space_group": "R-3m", "property": "band gap", "method": {"name": "HSE06, without phonons or spin–orbit coupling, but for the values that name the coupling", "program": "dft", "known_error": "In our tests on ten halides of Tl or Pb, HSE06 without spin–orbit coupling missed the measured gap by 0.3 eV on average, either way."}, "notes": ["HSE06's band edges were sought on its k-mesh, at points where the ground state's bands lie at or near their edges, and where its own levels pointed to a narrower gap. So a place that symmetry doesn't fix is usually taken from those bands, and is only rough.", "The change that spin–orbit coupling makes to the gap is from HSE06 made self-consistent with it.", "In our tests on five halides of Tl or Pb, HSE06's gap with the coupling was 0.4 to 1.0 eV narrower than the measured one.", "Coordinates of k are in the reciprocal axes of the conventional cell."], "structure": {"cell": {"a": 4.696, "c": 46.14}, "sites": [["Tl", "6c", 0, 0, 0.1943], ["Ba", "6c", 0, 0, 0.3977], ["Se", "6c", 0, 0, 0.1048], ["Br", "6c", 0, 0, 0.3044]], "relaxed_in": "r²SCAN+rVV10", "starting_structure": "a calculated one from the Alexandria database"}, "values": {"band_gap_eV": 2.53, "gap_type": "indirect", "valence_top_at": "near k = (0.11, 0.06, 1.5)", "conduction_bottom_at": "zone-boundary point k = (0, 0.5, 1)", "least_direct_gap_eV": 2.64, "least_direct_gap_at": "Γ", "band_gap_with_spin_orbit_eV": 2.35, "least_direct_gap_with_spin_orbit_eV": 2.4}, "ground_state": {"method": "r²SCAN+rVV10", "program": "dft", "energy_above_hull_meV_per_atom": 86, "band_gap_eV": 2.16, "band_gap_with_spin_orbit_eV": 2.04, "magnetic_order": "none"}, "run_times": {"this_property": ["HSE06 single point with band energies, 2 runs (8 atoms): 22 s (16 k-points, bands at 2 k-points) and 37 s (49 k-points, bands at 4 k-points) on 16 vCPUs (Intel Xeon).", "HSE06+SOC single point with band energies (8 atoms, 16 k-points, bands at 2 k-points): 98 s on 16 vCPUs (Intel Xeon).", "Together these used 42 vCPU-minutes."]}}